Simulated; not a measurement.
{"formula": "ScZrMo4", "space_group": "F-43m", "property": "electric field gradients and quadrupole couplings", "method": {"name": "r²SCAN", "program": "dft", "known_error": "In our tests on 74 crystals, 83 quadrupole couplings of various elements lay typically 10% from the measured ones, and within 25% four times in five, though small ones can be far off."}, "notes": ["Vzz at other sites: Sc 0 by symmetry, Zr 0 by symmetry."], "caution": "Some of these results are doubtful; see the notes after them.", "structure": {"cell": {"a": 7.579}, "sites": [["Sc", "4a", 0, 0, 0], ["Zr", "4c", 0.25, 0.25, 0.25], ["Mo", "16e", 0.6252, 0.6252, 0.6252]], "relaxed_in": "r²SCAN", "starting_structure": "a calculated one from the Alexandria database"}, "values": {"sites": null}, "ground_state": {"method": "r²SCAN", "program": "dft", "energy_above_hull_meV_per_atom": 4, "magnetic_order": "none"}, "notes_on_the_results": {"notes": ["The gradients are for atoms at rest. Vzz is the tensor's principal value of largest size, in 10²¹ V/m², and η its asymmetry. C_Q is the size of eQVzz/h, for ⁹⁵Mo, which has spin 5/2 and Q = −22 mb (Stone, IAEA, INDC(NDS)-0833, 2021). None is given as a value, since a gradient at Mo didn't settle.", "The gradient at Mo didn't settle, since its Vzz of about −0.19 changes by 0.12 on a coarser mesh of k-points.", "At another element's site that isn't called unsure, a coarser mesh of k-points may change the gradient by up to a quarter, or by 0.04 × 10²¹ V/m² where it is small."]}, "run_times": {"this_property": ["r²SCAN single point with electric field gradients, 2 runs (6 atoms): 12 s (12×12×12 k-mesh) and 16 s (15×15×15 k-mesh) on 4 vCPUs (AMD EPYC)."]}}